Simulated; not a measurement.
{"formula": "KNpO2(NO3)3", "space_group": "C2/c", "property": "magnetic ground state among collinear orders", "method": {"name": "r²SCAN", "program": "dft", "known_error": "On compounds of Ce, Yb and the actinides in our tests, it told rightly whether a magnet has a net moment or is an antiferromagnet in 29 of 41, and gave moments to 30 of 43 that have no magnetic order."}, "notes": ["The moments are spins alone, and a site's is that within a sphere whose radius is about 0.4 of its atom's shortest bond.", "A label such as O3 counts that element's sites, in the structure's order.", "The values with spin–orbit coupling rest on a further run, with no atom moved and the spins started along c. All the others leave it out.", "A partly filled 5f shell has several states in r²SCAN, and a calculation can end in one that is up to 0.1 eV per atom above the lowest, with another gap and another ranking of the magnetic orders. An order of the 5f electrons can distort a crystal far more here than it really does: in our tests it strained a cubic one by 3.5%.", "The moments on neptunium are the spins alone, without the orbital moment, which opposes the spin and is usually as large or larger. The real moments on neptunium, and their order, may be quite different, or they may vanish.", "r²SCAN puts the filled 5f levels of neptunium too high and the empty ones too low, so the real gap may be much wider than r²SCAN's, as it was by 1.5 to 2 eV in our tests of three dioxides.", "With spin–orbit coupling a gap in r²SCAN is usually too narrow, so it needn't be nearer the real one than the gap without."], "caution": "Some of these results are doubtful; see the notes after them.", "values": {"magnetic_order": "ferromagnetic", "kind_of_order_is_decided_in_this_method": false, "net_moment_μB_per_formula_unit": 1.0, "magnetisation_T": 0.051, "site_moments_μB": {"Np": 0.79, "O3": -0.04}, "with_spin_orbit": {"sizes_of_spin_moments_μB": {"Np": 0.72}, "net_spin_moment_μB_per_formula_unit": 0.93}, "without_it_on_the_same_k_points": {"sizes_of_spin_moments_μB": {"Np": 0.79}, "net_spin_moment_μB_per_formula_unit": 1.0}, "list_of_orders_from_another_structure_or_filling": [{"order": "spins opposed in all of the Np–Np pairs at 5.93 Å and all at 6.13 Å", "energy_meV_per_magnetic_atom": -17.1}, {"order": "spins opposed in all of the Np–Np pairs at 5.93 Å and none at 6.13 Å", "energy_meV_per_magnetic_atom": -17.1}, {"order": "spins opposed in none of the Np–Np pairs at 5.93 Å and all at 6.13 Å", "energy_meV_per_magnetic_atom": -17.1}, {"order": "spins opposed in none of the Np–Np pairs at 5.93 Å and half at 6.13 Å", "energy_meV_per_magnetic_atom": -17.0}, {"order": "parallel spins", "energy_meV_per_magnetic_atom": 0}]}, "structure": {"cell": {"a": 13.431, "b": 9.708, "c": 7.799, "beta": 115.88}, "sites": [["K", "4c", 0.25, 0.25, 0], ["Np", "4e", 0, 0.2303, 0.25], ["N", "4e", 0, 0.527, 0.25], ["N", "8f", 0.1651, 0.0779, 0.5702], ["O", "4e", 0, 0.6517, 0.25], ["O", "8f", 0.0684, 0.4568, 0.3899], ["O", "8f", 0.0962, 0.2312, 0.1553], ["O", "8f", 0.0983, 0.0191, 0.4166], ["O", "8f", 0.1499, 0.2066, 0.5799], ["O", "8f", 0.238, 0.0155, 0.6981]], "relaxed_in": "r²SCAN", "starting_structure": "a calculated one from the Materials Project"}, "ground_state": {"method": "r²SCAN", "program": "dft", "energy_above_hull_meV_per_atom": 0}, "notes_on_the_results": {"notes": ["By their coarse meshes of k-points, the list's energies can be several meV off.", "The runs in the list of orders had another structure, spin state or filling of the orbitals than the ground state, so their energies don't measure the coupling of its spins.", "The crystal's relaxation began in space group R-3c with 32 atoms in the primitive cell, and didn't keep that symmetry.", "The magnetic order is undecided, since the lowest states are too close to rank with confidence. One of them has opposed spins and no net moment, and the values are for another.", "This is the lowest state found from 14 collinear starts. The list's distances and energies, per Np, are from rougher runs with fewer k-points, on one structure close to the final one. With the two compared states relaxed and with the full k-points, the best other state lies within 0.1 meV per Np of it. The list leaves out further states, from −16.9 up.", "The starting structure's symmetry leaves electrons in a partly filled degenerate level, so strains that split it were tried too, and led to this state.", "Parallel spins gain 405 meV per Np on leaving the crystal's symmetry, under which the electrons share a degenerate level's orbitals equally. That comes from filling some of those orbitals rather than others, together with the distortion, and mostly from the filling if the atoms hardly move.", "Spin–orbit coupling, which the search of orders leaves out, splits an f shell's levels by itself, so the real crystal may gain nothing by distorting."]}}